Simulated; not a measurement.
{"formula": "K2ZrSnTe4", "space_group": "P2/m", "property": "plasma frequency and Fermi velocity", "method": {"name": "r²SCAN+rVV10", "program": "The DFT code and BoltzTraP2 26.3.1", "known_error": "In our tests on 28 metals, its plasma frequencies missed the measured ones by 13% in the median and were mostly too high, most of all in the magnets Fe and FeSn, at 1.7 and 2.6 times the measured."}, "notes": ["BoltzTraP2 interpolated the bands from 1556 irreducible k-points. The sums over the Fermi surface are at 300 K, without spin–orbit coupling. The plasma frequency is Drude's, unscreened. All electrons are taken to have one mean free path λ, which isn't calculated. Correlations that make electrons heavier are left out."], "caution": "Some of these results are doubtful; see the notes after them.", "values": {"plasma_frequency_eV": 0.37, "rms_fermi_velocity_1e5_m_per_s": 2.16, "resistivity_times_mean_free_path_1e-16_ohm_m2": 880, "lowest_plasma_frequency_eV": 0.15, "highest_plasma_frequency_eV": 0.46, "resistivity_times_mean_free_path_along_best_axis_1e-16_ohm_m2": 527, "resistivity_times_mean_free_path_along_worst_axis_1e-16_ohm_m2": null}, "structure": {"cell": {"a": 7.79, "b": 4.358, "c": 8.331, "beta": 106.6}, "sites": [["K", "1a", 0, 0, 0], ["K", "1e", 0.5, 0.5, 0], ["Zr", "1f", 0, 0.5, 0.5], ["Sn", "1g", 0.5, 0, 0.5], ["Te", "2m", 0.2198, 0, 0.7009], ["Te", "2n", 0.2444, 0.5, 0.2938]], "relaxed_in": "r²SCAN+rVV10", "starting_structure": "a calculated one from the Alexandria database"}, "ground_state": {"method": "r²SCAN+rVV10", "program": "dft", "energy_above_hull_meV_per_atom": 0, "magnetic_order": "none"}, "notes_on_the_results": {"notes": ["The plasma frequency is 0.46 eV along b, 0.41 at 6° from a and 0.15 at 6° from the normal to the ab plane, with a root mean square of 0.37. On their own k-mesh, these sums have 0.038 states per eV and atom at the Fermi level.", "The resistivity times λ is 527 × 10⁻¹⁶ Ω m² along b, 835 at 5° from the normal to the bc plane and 3200 at 5° from c, with a harmonic mean of 880. A product of over 999 isn't given as a value, since it is only rough, and the k-mesh's noise can make it far too low.", "A plasma frequency under 0.2 eV may be mostly the k-mesh's noise.", "In this method it has few carriers, whose number rests on a slight overlap of the bands, so these figures are only rough.", "The remaining notes are on the crystal's structure and ground state.", "The ground state's bands, in r²SCAN+rVV10, touch or overlap only slightly, and that functional can close a real gap."]}, "run_times": {"this_property": ["r²SCAN+rVV10 single point with band energies, 7 runs (8 atoms, 168 k-points): from 11 s (bands at 320 k-points) to 30 s (bands at 222 k-points) on 16 vCPUs, summing to 2.2 min.", "BoltzTraP2, band interpolation and Boltzmann transport, 4 runs (8 atoms, 2 bands): from 2 s (84 irreducible k-points) to 11 s (1,556 irreducible k-points) on 4 vCPUs (AMD EPYC), summing to 18 s.", "Together these used 37 vCPU-minutes."]}}